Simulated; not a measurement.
{"formula": "Cs2LiPuF6", "space_group": "Fm-3m", "property": "band gap", "method": {"name": "HSE06, without phonons or spin–orbit coupling", "program": "dft", "known_error": "We have no test on such magnets, and in our tests on four magnetic dioxides of actinides HSE06 missed the measured gap by 0.3 eV on average."}, "notes": ["Spin–orbit coupling, which is left out, splits a partly filled f shell, and may change this gap markedly.", "The remaining notes are on the crystal's structure and ground state.", "A partly filled 5f shell has several states in r²SCAN, and a calculation can end in one that is up to 0.1 eV per atom above the lowest, with another gap and another ranking of the magnetic orders.", "r²SCAN puts the filled 5f levels of plutonium too high and the empty ones too low, so the real gap may be much wider than r²SCAN's, as it was by 1.5 to 2 eV in our tests of three dioxides.", "r²SCAN can choose the wrong magnetic order, or give one to a crystal that really has none."], "caution": "The crystal's structure or ground state is in some doubt; see the notes after the results.", "structure": {"cell": {"a": 8.92}, "sites": [["Cs", "8c", 0.25, 0.25, 0.25], ["Li", "4a", 0, 0, 0], ["Pu", "4b", 0.5, 0.5, 0.5], ["F", "24e", 0.2429, 0, 0]], "relaxed_in": "r²SCAN", "starting_structure": "a calculated one from the Alexandria database"}, "values": {"band_gap_eV": 4.07, "gap_type": "direct", "valence_top_at": "X", "conduction_bottom_at": "X", "least_direct_gap_eV": 4.07, "band_gap_with_spin_orbit_eV": null}, "ground_state": {"method": "r²SCAN", "program": "dft", "energy_above_hull_meV_per_atom": 54, "band_gap_eV": 1.42, "band_gap_with_spin_orbit_eV": 1.14, "magnetic_order": "ferromagnetic", "kind_of_order_is_decided_in_this_method": false}, "notes_on_the_results": {"notes": ["Both edges belong to the majority spin.", "The valence bands are as high at W, to within 0.01 eV.", "HSE06 with spin–orbit coupling isn't set up here for magnets. The change that the coupling makes in r²SCAN would leave a gap of 3.79 eV, but what it does to this partly filled shell there needn't hold in HSE06.", "The remaining notes are on the crystal's structure and ground state.", "The ground state's moments on plutonium are the spins alone, without the orbital moments that spin–orbit coupling brings. The real moments on plutonium, and their order, may be quite different, or they may vanish.", "The magnetic order is undecided, since the lowest states are too close to rank with confidence.", "A distortion to a lower symmetry strains the crystal by up to 0.4% and shifts atoms by up to 0.04 Å, which is averaged out in the structure that is given.", "A run with spin–orbit coupling can settle in several states, so it was started both afresh and from the saved density of a run without the coupling. The start from the density gives the values with the coupling, since it ended 25 meV per Pu atom below the fresh start, which had a gap of 1.16 eV. These starts can't rule out a still lower state. Each run that read the density was on the DFT code, and its time includes a repeat of the run that saved it."]}, "run_times": {"this_property": ["HSE06 single point with band energies, 2 runs (10 atoms, 75 k-points, bands at 6 k-points, spin-polarised): 1.7 to 2.9 min each on 16 vCPUs (Intel Xeon).", "PBEsol+U single point, 2 runs (10 atoms, 16 k-points, spin-polarised): 7 to 10 s each on 4 vCPUs (Intel Xeon).", "PBEsol+U search for the lowest filling of the orbitals (10 atoms, 16 k-points, spin-polarised, light settings): 13 s on 4 vCPUs (Intel Xeon).", "Together these used 75 vCPU-minutes."]}}